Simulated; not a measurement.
{"formula": "CaCu3Mn4O12", "space_group": "Im-3", "property": "magnetic ground state among collinear orders", "method": {"name": "r²SCAN+U (U = 1.7 eV on Mn)", "program": "dft", "known_error": "On oxides and halides with a U in our tests, it told rightly whether a magnet has a net moment or is an antiferromagnet in 158 of 184, missed measured ordered moments by 0.3 μB on average, and gave an order to 10 of 11 that really have none. Its competing phases and elements may have used any of our builds. Put on one zero, their energies agreed within 0.13 meV per atom in nine of ten, but about one magnetic run in fifty ended in another state."}, "notes": ["The moments are spins alone, and a site's is that within a sphere whose radius is about 0.4 of its atom's shortest bond.", "r²SCAN binds monovalent Cu in oxides too weakly against divalent Cu and the metal, by about 0.1 eV for each Cu atom in our test against measurement. So it makes Cu₂O unstable against CuO and Cu, though the real one is stable."], "caution": "Some of these results are doubtful; see the notes after them.", "structure": {"cell": {"a": 7.2}, "sites": [["Ca", "2a", 0, 0, 0], ["Cu", "6b", 0, 0.5, 0.5], ["Mn", "8c", 0.25, 0.25, 0.25], ["O", "24g", 0, 0.1813, 0.302]], "relaxed_in": "r²SCAN+U (U = 1.7 eV on Mn)", "starting_structure": "a calculated one from the Materials Project"}, "values": {"magnetic_order": "ferrimagnetic", "kind_of_order_is_decided_in_this_method": true, "net_moment_μB_per_formula_unit": 9.0, "magnetisation_T": 0.56, "site_moments_μB": {"Cu": -0.63, "Mn": 2.58, "O": -0.07}, "list_of_orders": [{"order": "the ground state's order (spins opposed in all of the Cu–Mn pairs at 3.14 Å and none of the Mn–Mn pairs at 3.62 Å)", "energy_meV_per_magnetic_atom": -46}, {"order": "spins opposed in 3/4 of the Cu–Mn pairs at 3.14 Å and half of the Mn–Mn pairs at 3.62 Å", "energy_meV_per_magnetic_atom": -30}, {"order": "spins opposed in 2/3 of the Cu–Mn pairs at 3.14 Å and none of the Mn–Mn pairs at 3.62 Å", "energy_meV_per_magnetic_atom": -25}, {"order": "spins opposed in half of the Cu–Mn pairs at 3.14 Å and all of the Mn–Mn pairs at 3.62 Å", "energy_meV_per_magnetic_atom": -14.9}, {"order": "parallel spins", "energy_meV_per_magnetic_atom": 0}]}, "measured": ["The measured magnetic order is ferrimagnetic, from the total magnetisation, on a nearly stoichiometric sample (quoted by Weht and Pickett, arXiv:cond-mat/0011316, 2000).", "A real order can be non-collinear, or repeat over a longer distance than any of the few arrangements that are calculated."], "ground_state": {"method": "r²SCAN+U", "program": "dft", "energy_above_hull_meV_per_atom": 1}, "notes_on_the_results": {"notes": ["By their coarse meshes of k-points, the list's energies can be several meV off.", "The crystal's relaxation began in space group C2/m with 20 atoms in the primitive cell, and ended within 0.03 Å of the higher symmetry of space group Im-3.", "Spins are opposed in all of the Cu–Mn pairs at 3.12 Å and in none of the Cu–Cu pairs at 3.60 Å. The pairs that O bridges at over 140° are Mn–O–Mn at 3.60 Å (142°), all parallel.", "This is the lowest state found from 15 collinear starts. The list's distances and energies, per Cu or Mn atom, are from rougher runs with fewer k-points, on the structure relaxed from parallel spins. With the two compared states relaxed and with the full k-points, this state lies 66 meV per Cu or Mn atom below parallel spins. The list leaves out further states, from −24 up.", "The electrons with a U may settle in several states, and this is the lowest that a search found in this cell.", "The crystal has moments on Cu, which has no U, and in our tests on such compounds so narrow a gap in r²SCAN+U was typically a seventh of HSE06's."]}}